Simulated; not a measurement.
{"formula": "Sc2WB6", "space_group": "P6/mmm", "property": "orbital make-up of the electronic states", "method": {"name": "r²SCAN, with Löwdin's projections of the states", "program": "our DFT code", "known_error": "In our tests on 61 crystals, our DFT code and VASP agreed within 0.05 eV on a centre and 1 point on a share nine times in ten, but another choice of orbitals often changes a share by 10 to 60% of itself, and typically moves a centre by 0.1 eV, or by 0.3 for an early metal's d and 0.7 for a metal's p."}, "notes": ["Our DFT code projects the states on free atoms' orbitals, made orthogonal by Löwdin's method, and our own script averages over energy, so counts and shares are approximate.", "A shell's centre is the mean energy of the middle 80% of its filled states, over all its element's atoms, and its marks are the means around their 10% and 90% points. Its count includes its share of the bonds, so a formally empty shell has one too.", "Energies are from the Fermi level, and states are counted down to −17 eV. A shell may have gaps between its marks, so its centre is a mean and needn't be a level. Weight in a distant band can pull a mark far out, and the centre too.", "Densities of states are of both spins, and are converged to about 5%, except beside narrow peaks and in dips. Those at the Fermi level are averaged over about 0.1 eV, so beside a steep edge they take in its tail.", "The rest of the states lies in shells that aren't named, such as most elements' outer s, or in no orbital, as between the atoms. Most metals' empty p shells aren't projected on, so their neighbours' counts and shares take in part of that weight.", "The d shell of Sc is wide enough to take in part of the neighbours' states, so its weight in the filled states and at the Fermi level can be too high.", "These states are calculated without spin–orbit coupling, which would split W 5d."], "caution": "The crystal's structure or ground state is in some doubt; see the notes after the results.", "structure": {"cell": {"a": 5.339, "c": 3.382}, "sites": [["Sc", "2c", "1/3", "2/3", 0], ["W", "1a", 0, 0, 0], ["B", "6k", 0.3293, 0, 0.5]], "relaxed_in": "r²SCAN", "starting_structure": "a calculated one from the Alexandria database"}, "values": {"filled_shells": {"Sc 3d": {"electrons_per_atom": 2.0, "centre_eV": -3.69, "lower_mark_eV": -9.2, "upper_mark_eV": -0.9}, "W 5d": {"electrons_per_atom": 4.7, "centre_eV": -4.16, "lower_mark_eV": -9.1, "upper_mark_eV": -1.4}, "B 2p": {"electrons_per_atom": 2.5, "centre_eV": -5.27, "lower_mark_eV": -10.0, "upper_mark_eV": -2.5}}, "states_at_the_fermi_level_per_eV_per_atom": 0.11, "mean_states_per_eV_per_atom_in_ranges_from_the_fermi_level": {"−1.5 to 0 eV": 0.15, "−0.3 to 0 eV": 0.089, "0 to 0.3 eV": 0.14, "0 to 1.5 eV": 0.28}, "shares_at_the_fermi_level_percent": {"Sc 3d": 37, "W 5d": 36, "B 2p": 24, "the rest": 3}, "states_at_the_fermi_level_per_eV_per_atom_of_its_element": {"Sc 3d": 0.18, "W 5d": 0.34, "B 2p": 0.038}}, "ground_state": {"method": "r²SCAN", "program": "our DFT code", "energy_above_hull_meV_per_atom": 39, "magnetic_order": "none"}, "notes_on_the_results": {"notes": ["Within 1.5 eV of the Fermi level the density of states, per eV and atom and averaged over about 0.1 eV, is highest (0.43) at +0.60 eV. Within 1.5 eV of the Fermi level it is lowest (0.085) at −0.30 eV.", "The remaining notes are on the crystal's structure and ground state.", "The crystal lies 39 meV per atom above another structure of this formula, one from our own calculations in space group R-3m."]}, "run_times": {"this_property": ["Our DFT code, r²SCAN single point with density of states (9 atoms, 704 k-points, 3,724-point k-mesh for the density of states): 12 s on 4 vCPUs (AMD EPYC)."]}}